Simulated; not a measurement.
{"formula": "Y2Pt6ZnB", "space_group": "R-3m", "property": "orbital make-up of the electronic states", "method": {"name": "r²SCAN, with Löwdin's projections of the states", "program": "our DFT code", "known_error": "In our tests on 61 crystals, our DFT code and VASP agreed within 0.05 eV on a centre and 1 point on a share nine times in ten, but another choice of orbitals often changes a share by 10 to 60% of itself, and typically moves a centre by 0.1 eV, or by 0.3 for an early metal's d and 0.7 for a metal's p."}, "notes": ["Our DFT code projects the states on free atoms' orbitals, made orthogonal by Löwdin's method, and our own script averages over energy, so counts and shares are approximate.", "A shell's centre is the mean energy of the middle 80% of its filled states, over all its element's atoms, and its marks are the means around their 10% and 90% points. Its count includes its share of the bonds, so a formally empty shell has one too.", "In our tests against measurement (in arXiv:1505.05245 and arXiv:2007.11150), r²SCAN put the d states of Zn and Cd 1.6 to 3.2 eV too high.", "Energies are from the Fermi level, and states are counted down to −12 eV, or −17 for Y 4d, Zn 3d and B 2p. A shell may have gaps between its marks, so its centre is a mean and needn't be a level. Weight in a distant band can pull a mark far out, and the centre too.", "Densities of states are of both spins, and are converged to about 5%, except beside narrow peaks and in dips. Those at the Fermi level are averaged over about 0.1 eV, so beside a steep edge they take in its tail.", "The rest of the states lies in shells that aren't named, such as most elements' outer s, or in no orbital, as between the atoms. Most metals' empty p shells aren't projected on, so their neighbours' counts and shares take in part of that weight.", "The d shell of Y is wide enough to take in part of the neighbours' states, so its weight in the filled states and at the Fermi level can be too high.", "These states are calculated without spin–orbit coupling, which would split Pt 5d."], "values": {"filled_shells": {"Y 4d": {"electrons_per_atom": 1.9, "centre_eV": -3.06, "lower_mark_eV": -5.8, "upper_mark_eV": -0.6}, "Pt 5d": {"electrons_per_atom": 9.0, "centre_eV": -3.39, "lower_mark_eV": -5.8, "upper_mark_eV": -1.6}, "Zn 3d": {"electrons_per_atom": 9.9, "centre_eV": -7.35, "lower_mark_eV": -7.8, "upper_mark_eV": -6.2}, "B 2p": {"electrons_per_atom": 2.7, "centre_eV": -5.29, "lower_mark_eV": -7.8, "upper_mark_eV": -1.0}}, "states_at_the_fermi_level_per_eV_per_atom": 0.34, "mean_states_per_eV_per_atom_in_ranges_from_the_fermi_level": {"−1.5 to 0 eV": 0.44, "−0.3 to 0 eV": 0.4, "0 to 0.3 eV": 0.28, "0 to 1.5 eV": 0.29}, "shares_at_the_fermi_level_percent": {"Pt 5d": 35, "Y 4d": 22, "B 2p": 10, "the rest": 33}, "states_at_the_fermi_level_per_eV_per_atom_of_its_element": {"Y 4d": 0.38, "Pt 5d": 0.2, "Zn 3d": 0.009, "B 2p": 0.33}}, "structure": {"cell": {"a": 5.568, "c": 19.557}, "sites": [["Y", "6c", 0, 0, 0.2904], ["Pt", "18h", 0.1625, 0.8375, 0.1007], ["Zn", "3a", 0, 0, 0], ["B", "3b", 0, 0, 0.5]], "relaxed_in": "r²SCAN", "starting_structure": "a calculated one from the Alexandria database"}, "ground_state": {"method": "r²SCAN", "program": "our DFT code", "energy_above_hull_meV_per_atom": 53, "magnetic_order": "none"}, "notes_on_the_results": {"notes": ["Within 1.5 eV of the Fermi level the density of states, per eV and atom and averaged over about 0.1 eV, is highest (0.94) at the lower end of that range. Within 1.5 eV of the Fermi level it is lowest (0.16) at +0.50 eV."]}, "run_times": {"this_property": ["Our DFT code, r²SCAN single point with density of states (10 atoms, 8×8×8 k-mesh, 14×14×14 k-mesh for the density of states): 25 s on 16 vCPUs (AMD EPYC)."]}}